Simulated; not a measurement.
{"formula": "C11H14AuCl4NOS", "space_group": "P-1", "property": "Bader charges", "method": {"name": "r²SCAN+rVV10, with Bader's analysis of the density", "program": "our DFT code", "known_error": "In our tests on over 100 crystals, our DFT code's and VASP's mean charges of an element differed by 0.01 e in the median, and by about 0.3 e at most, in perchlorates, where our DFT code's match a calculation with all the electrons."}, "notes": ["Sites are numbered by element in the order of the structure's list, and are given only where an element's atoms differ by 0.05 e or more.", "A Bader charge is not an oxidation state: in a salt it's usually smaller, and in an alloy it also counts how the atoms share the space.", "Our own script averages the atoms' charges, and gives any maximum of the density on a bond between two like atoms of a non-metal or metalloid to those atoms.", "The values leave out spin–orbit coupling."], "caution": "The crystal's structure or ground state is in some doubt; see the notes after the results.", "values": {"mean_charges_e": {"N": -1.36, "H": 0.1, "Au": 0.84, "C": 0.13, "O": -1.11, "S": 0.47, "Cl": -0.42}, "charges_of_unlike_sites_e": {"H1": 0.04, "H2": 0.57, "H3": 0.07, "H4": 0.03, "H5": 0.07, "H6": 0.1, "H7": 0.01, "H8": 0.22, "H9": 0.03, "H10": 0.05, "H11": 0.12, "H12": 0.02, "H13": 0.03, "H14": 0.03, "C1": 0.42, "C2": -0.01, "C3": -0.02, "C4": 0.02, "C5": 0.43, "C6": -0.22, "C7": 0.36, "C8": 0.01, "C9": 0.01, "C10": 0.42, "C11": 0.02}, "mean_basin_volumes_Å3": {"N": 13.0, "H": 6.1, "Au": 19.0, "C": 9.8, "O": 11.8, "S": 24.5, "Cl": 30.4}}, "structure": {"cell": {"a": 7.183, "b": 10.227, "c": 11.746, "alpha": 98.48, "beta": 106.91, "gamma": 105.69}, "sites": [["N", "2i", 0.0422, 0.1867, 0.3359], ["H", "2i", 0.0412, 0.4511, 0.1534], ["H", "2i", 0.0485, 0.7779, 0.7325], ["H", "2i", 0.0847, 0.6858, 0.3276], ["H", "2i", 0.1325, 0.5199, 0.7709], ["H", "2i", 0.1706, 0.2823, 0.8511], ["H", "2i", 0.2031, 0.0482, 0.8568], ["H", "2i", 0.1581, 0.7042, 0.0865], ["H", "2i", 0.2049, 0.3818, 0.4659], ["H", "2i", 0.2043, 0.4851, 1.0052], ["H", "2i", 0.2171, 0.8896, 0.9876], ["H", "2i", 0.3035, 0.8838, 0.5057], ["H", "2i", 0.4124, 0.5765, 0.9639], ["H", "2i", 0.4297, 0.7511, 0.1371], ["H", "2i", 0.4509, 0.8697, 0.9767], ["Au", "2i", 0.4879, 0.2848, 0.2618], ["C", "2i", 0.0331, 0.0484, 0.3214], ["C", "2i", 0.0733, 0.1934, 0.7745], ["C", "2i", 0.0704, 0.7883, 0.3266], ["C", "2i", 0.0939, 0.0634, 0.7787], ["C", "2i", 0.1198, 0.5806, 0.8513], ["C", "2i", 0.1751, 0.0296, 0.4231], ["C", "2i", 0.1791, 0.2705, 0.44], ["C", "2i", 0.1956, 0.8988, 0.4268], ["C", "2i", 0.2648, 0.5764, 0.9726], ["C", "2i", 0.2943, 0.8141, 0.9713], ["C", "2i", 0.2902, 0.7147, 0.0559], ["O", "2i", 0.1857, 0.7259, 0.8471], ["S", "2i", 0.311, 0.188, 0.5312], ["Cl", "2i", 0.2096, 0.1989, 0.0828], ["Cl", "2i", 0.2308, 0.6249, 0.5595], ["Cl", "2i", 0.4708, 0.5073, 0.269], ["Cl", "2i", 0.4989, 0.9388, 0.7441]], "relaxed_in": "r²SCAN+rVV10", "starting_structure": "a measured one from the Crystallography Open Database"}, "ground_state": {"method": "r²SCAN+rVV10", "program": "our DFT code", "energy_above_hull_meV_per_atom": 180, "magnetic_order": "none"}, "notes_on_the_results": {"notes": ["The remaining notes are on the crystal's structure and ground state.", "In our tests on crystals of molecules, so narrow a gap in r²SCAN+rVV10 was typically 25 to 40% narrower than HSE06's."]}, "run_times": {"this_property": ["Our DFT code, r²SCAN+rVV10 single point with Bader charges (66 atoms, 60 k-points): 90 s on 16 vCPUs (Intel Xeon)."]}}